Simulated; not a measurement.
{"formula": "Na3Nd(BO3)2", "space_group": "P2_1/c", "property": "relaxed structure and formation energy", "method": {"name": "r²SCAN", "program": "our DFT code", "known_error": "On compounds of trivalent lanthanides with 4f in the core in our tests, it missed measured volumes by 1.5% and five formation enthalpies by 0.1 eV per atom on average. Its competing phases and elements may have used one too. Put on one zero, their energies agreed within 0.13 meV per atom in nine of ten, but about one magnetic run in fifty ended in another state."}, "notes": ["The hull is built from a list of measured and predicted phases of these elements, in the same method. Most of those were relaxed by a learned potential and then loosely by DFT, which in a few left the potential's cell as it was.", "A label such as Na1 counts that element's sites, in the structure's order.", "Our list of phases has no other structure of this formula, so none was compared.", "Nd is calculated as trivalent, with its 4f electrons held in the core, so their moment and levels are left out. Its PAW file is pslibrary's, regenerated with an added f projector that was set by agreement with VASP.", "Holding 4f in the core leaves false steps in formation energy from one lanthanide to the next. In our tests against measurement, and relative to La₂O₃, the sesquioxides in plain r²SCAN are bound too weakly by 0.4 eV for each Pr, 0.25 for Nd and 0.1 for Sm, and too strongly by up to 0.1 for Tb to Er and 0.2 for Tm. Gd's and Lu's, with 4f in the valence, are 0.15 and 0.2 too weak on that scale. The steps are smaller in alloys. The energy above the hull mostly cancels these steps. A frozen 4f shell overstates the lanthanides' contraction. In our r²SCAN tests against measured cells, insulators' volumes were typically 2% too large with Pr or Nd and 1 to 2% too small with Dy to Tm, against 0.5% too large with Y, La or Lu.", "The gap in r²SCAN is usually too narrow, but the 4f levels that are left out, above all Pr's and Tb's, can really lie inside a wide gap, and make the real one narrower still."], "values": {"formation_energy_eV_per_atom": -2.656, "energy_above_hull_meV_per_atom": 0, "band_gap_eV": 4.55, "gap_is_direct": true, "least_direct_gap_eV": 4.55, "density_g_per_cm3": 3.74, "volume_Å3_per_atom": 12.25, "magnetic_order_without_4f_moments": "none", "dimensions_of_bonding": 3, "is_polar": false, "nearest_neighbours_Å": {"B–O": 1.36, "Na–O": 2.23, "Nd–O": 2.38}, "neighbours": {"Na1": "7 O at 2.35 to 2.62 Å", "Na2": "4 O (3 at 2.30 to 2.36 and 1 at 2.72 Å) [NaO₄, with angles of 62 to 139°; 2 more O at 3.08 Å]", "Na3": "6 O at 2.23 to 2.68 Å", "Nd": "8 O at 2.38 to 2.52 Å", "B1 and B2": "3 O at 1.36 to 1.40 Å", "O1, O2 and O5": "1 B at 1.36 to 1.38 Å, 1 Nd at 2.38 to 2.45 Å and 3 Na at 2.23 to 2.62 Å", "O3 and O6": "1 B at 1.39 to 1.40 Å, 2 Na at 2.29 to 2.51 Å and 2 Nd at 2.50 to 2.52 Å", "O4": "1 B at 1.38 Å, 4 Na at 2.30 to 2.72 Å and 1 Nd at 2.45 Å"}, "shortest_distances_of_other_pairs_Å": {"Na–B": 2.65, "Na–Na": 3.14, "Na–Nd": 3.27}, "lowest_mixture_of_other_formulas": [{"formula": "Na3Nd2(BO3)3", "space_group": "Amm2", "share_of_atoms": 0.708, "formation_energy_eV_per_atom": -2.85, "structure_is_by_analogy": true}, {"formula": "Na3BO3", "space_group": "P2_1/c", "share_of_atoms": 0.292, "formation_energy_eV_per_atom": -2.142, "structure_is_from": "the Materials Project"}], "energy_above_that_mixture_meV_per_atom": -13}, "measured": ["Measured at an unlisted temperature: a = 6.618 Å, b = 8.810 Å, c = 12.113 Å and β = 122.27° (Mascetti et al., Journal of Solid State Chemistry, 1981; COD 1510774). The relaxed volume is 1.5% smaller. In the measured cell, the relaxed fractional coordinates put every atom within 0.20 Å of its measured place.", "Measured: density 3.7 g/cm³ (monoclinic, single crystal).", "Measured: volume 12.44 Å³/atom (diffraction)."], "structure": {"cell": {"a": 6.624, "b": 8.756, "c": 12.047, "beta": 122.68}, "sites": [["Na", "4e", 0.0799, 0.1843, 0.1051], ["Na", "4e", 0.0811, 0.06, 0.3894], ["Na", "4e", 0.3236, 0.7323, 0.8427], ["Nd", "4e", 0.4868, 0.6157, 0.6442], ["B", "4e", 0.0826, 0.1012, 0.8618], ["B", "4e", 0.3651, 0.5672, 0.1237], ["O", "4e", 0.1129, 0.6028, 0.6286], ["O", "4e", 0.1229, 0.2169, 0.7982], ["O", "4e", 0.2468, 0.5197, 0.4118], ["O", "4e", 0.2895, 0.081, 0.6158], ["O", "4e", 0.3123, 0.6513, 0.015], ["O", "4e", 0.4913, 0.6358, 0.2477]], "relaxed_in": "r²SCAN", "before_relaxation": {"source": "a measured one from the Crystallography Open Database", "space_group": "P2_1/c", "cell": {"a": 6.618, "b": 8.81, "c": 12.113, "beta": 122.27}, "sites": [["Na", "4e", 0.0821, 0.1893, 0.1031], ["Na", "4e", 0.113, 0.0622, 0.3932], ["Na", "4e", 0.3182, 0.7369, 0.8428], ["Nd", "4e", 0.4858, 0.6135, 0.6459], ["B", "4e", 0.082, 0.0986, 0.8611], ["B", "4e", 0.3705, 0.5675, 0.1257], ["O", "4e", 0.1153, 0.6015, 0.6313], ["O", "4e", 0.1225, 0.2105, 0.7952], ["O", "4e", 0.2497, 0.5185, 0.4162], ["O", "4e", 0.3016, 0.0801, 0.6166], ["O", "4e", 0.3249, 0.6533, 0.0195], ["O", "4e", 0.489, 0.6361, 0.2485]]}}, "notes_on_the_results": {"notes": ["DFT reaches this structure both by itself and after a learned potential has taken the relaxation's first steps. No distortion of lower symmetry was looked for, except any that an order of spins or orbitals brings, so the crystal may be unstable against one.", "Through its 7 O, Na1 shares faces with 1 Na and 2 Nd, edges with 3 Na, 1 Nd and 1 B, and corners with 4 Na, 1 Nd and 5 B. Through its 4 O, Na2 shares edges with 2 Na and 1 B, and corners with 6 Na (Na–O–Na 83 to 172°), 4 Nd and 2 B. Through its 6 O, Na3 shares faces with 1 Na and 1 Nd, edges with 1 Na, 2 Nd and 1 B, and corners with 6 Na (Na–O–Na 83 to 172°), 1 Nd and 4 B. Through its 8 O, Nd shares faces with 3 Na, edges with 3 Na, 1 Nd and 3 B, and corners with 6 Na, 2 Nd and 2 B. Through its 3 O, B1 shares edges with 2 Na and 1 Nd, and corners with 4 Na and 2 Nd. Through its 3 O, B2 shares edges with 1 Na and 2 Nd, and corners with 7 Na.", "The formation energy is relative to bcc Na, double hcp Nd, α-rhombohedral B and O₂ molecules.", "The relaxed crystal is itself among the listed phases, one from the Materials Project, and the Materials Project or the COD lists a sample in its space group.", "No moments survive from a start with parallel spins.", "The band gap is direct, at Γ."]}, "run_times": {"relaxation_and_ground_state": ["The learned potential PET-OMat, first guess at the structure, which DFT may not use (48 atoms): 14 s on 4 vCPUs (AMD EPYC).", "Our DFT code, r²SCAN single point, 3 runs (48 atoms): from 17 s (16 k-points, spin-polarised) to 19 s (72 k-points) on 16 vCPUs (AMD EPYC), summing to 55 s.", "Our DFT code, r²SCAN relaxation, 2 runs (48 atoms): 14 s (12 k-points, 5 steps) and 24 s (24 k-points, 6 steps) on 16 vCPUs (AMD EPYC).", "Our DFT code, r²SCAN single point with band energies, 2 runs (48 atoms, 24 k-points): 11 s (bands at 5 k-points) and 30 s (bands at 68 k-points) on 16 vCPUs (AMD EPYC).", "Together these used 37 vCPU-minutes."]}}